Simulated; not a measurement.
{"material": "amorphous SiO₂/largely crystalline HfO₂ with an oxide layer of 50% Ga and 50% Ta", "family": "dipole layers between amorphous silica and largely crystalline hafnia", "design": {"dopant": "Ta", "codopant": "Ga", "share": 50}, "added_cations_1e14_per_cm2": {"Ga": 3.63, "Ta": 3.63}, "method": "Learned potentials made this structure. NEP89 quenched the two films, and PET-MAD relaxed them, and then, with every mass set to 25 u, melted the middle of the stack at 5000 K, held it at 3200 K for 4.5 ps, cooled it to 1400 K in 9 ps and then to 100 K, and relaxed it. r²SCAN at 500 eV (PAW, Γ point, dipole correction) then relaxed it for up to 12 steps, towards 0.12 eV/Å. Atoms tagged 0 stayed where the potentials put them, and those tagged 2 moved as one body. The undoped stacks' and crystalline oxides' values were calculated beforehand in the DFT code, with the same PAW files. A threshold shift is the vacuum step of a blank, which is the same stack with a layer of HfO₂, less this stack's.", "check_against_measurements": "This method missed its check: for six elements, differences between mean shifts were 0.32 V off, where 0.25 was allowed and predicting no change gives 0.44. That supports a large change's direction, and not its size. The other quantities are unchecked. No measured shift was compared for Ga.", "limits": "There is no silicon channel, gate metal or fixed charge, and the layer was put at the interface by hand. The potentials have no explicit long-range electrostatics. PET-MAD's energies favour large dipoles more than r²SCAN's do, so it probably exaggerates differences between layers. The slab's free faces can set its gap. The melt's height is fixed by an assumed volume for each oxide, which the added thickness mostly repeats.", "note": "This is one small glass. Its step scatters from glass to glass by 0.6 to 1.2 V, depending on the layer, so only the mean of many is a prediction. A state's shares are as the DFT code divides it among the atoms, and another division would give other shares.", "zero_of_the_shifts": "The blank only adds HfO₂ to HfO₂, which should shift nothing, yet its vacuum step lies 0.26 ± 0.05 V from that of the stack with no layer, for an unknown cause. So the zero of these shifts is unsure by about that much, and those from the blank were mostly more negative than the measured ones.", "threshold_shift_of_all_cells_V": {"mean": 0.022, "standard_error": 0.058, "cells": 127, "mean_from_the_stack_with_no_layer": 0.29}, "r2SCAN": {"vacuum_step_hafnia_less_silica_eV": -1.751, "slab_gap_eV": 4.167, "highest_filled_state_shares": {"O": 0.95, "Si": 0.0, "Hf": 0.04, "Ta": 0.0, "Ga": 0.0}, "lowest_empty_state_shares": {"O": 0.37, "Si": 0.01, "Hf": 0.13, "Ta": 0.47, "Ga": 0.02}, "threshold_shift_V": 0.167, "largest_force_left_eV_per_angstrom": 0.077, "dopants": {"Ga": {"effective_coordination_number": 3.8, "oxygen_bond_angstrom": 1.841, "share_of_its_oxygens_on_Si": 0.29, "share_of_its_oxygens_on_Hf": 0.29}, "Ta": {"effective_coordination_number": 4.45, "oxygen_bond_angstrom": 1.891, "share_of_its_oxygens_on_Si": 0.24, "share_of_its_oxygens_on_Hf": 0.41}}, "Si_O_Si_bridges": 43, "oxygens_on_one_Si": 10, "O_O_bonds": 0}, "structure_from_the_learned_potentials": {"cell_angstrom": [10.5, 10.5, 29.0], "elements": "O O Si O O O O Si O O O Si O O O Si O Si Si O O O O O O O Si O Si Si O O O Si O O Si O Si O Si O O O O Si O O Si O Si O O O O Si O O Si O O Si Si O O Si Si O Si Si O O O Hf O Hf O Hf Hf Hf Hf Hf O O O O O Hf O O O O O O O Hf O Hf O Hf O Hf O O Hf O Hf O Hf O O O Hf O O O O Hf O O O O O Hf O Hf Hf O O O Hf O Hf O O O O Hf O Hf O O O O O O O Ta O Ta O O Ga O Ga Ta Ga Ta O O O O O O O Ga O O", "tags": "011101100111100111110100110110010101000001100110000011000111101100001101111222121222221211121211222122211122121111222122121211211211111122222121111111111111111111111111", "positions_angstrom": [[8.967, 6.445, 8.19], [0.612, 0.051, 12.792], [2.764, 3.339, 11.927], [4.946, 7.158, 9.302], [9.405, 0.626, 8.076], [8.621, 6.223, 12.426], [9.217, 4.797, 10.323], [9.169, 3.607, 6.321], [5.308, 5.463, 5.362], [4.136, 2.768, 16.402], [9.302, 8.772, 11.943], [9.666, 7.415, 12.701], [5.162, 8.196, 11.503], [7.286, 8.563, 7.954], [1.901, 3.538, 7.603], [2.18, 0.426, 12.965], [9.432, 0.614, 10.856], [2.08, 4.352, 9.028], [8.818, 0.058, 9.462], [3.236, 9.521, 9.9], [4.008, 9.13, 7.443], [3.681, 4.724, 9.162], [6.119, 5.39, 7.795], [0.86, 5.498, 8.863], [5.268, 0.265, 11.299], [8.512, 0.234, 13.426], [3.455, 10.267, 8.438], [9.791, 3.92, 12.88], [4.2, 9.518, 11.25], [6.698, 5.622, 6.243], [3.082, 10.198, 5.281], [2.572, 1.734, 12.125], [2.336, 0.606, 7.614], [9.582, 10.338, 12.289], [7.866, 4.524, 5.896], [8.495, 5.782, 15.716], [9.377, 0.523, 6.449], [7.292, 7.122, 5.887], [1.704, 3.716, 6.0], [3.676, 7.601, 5.147], [1.979, 0.696, 6.02], [3.155, 9.697, 12.485], [7.305, 3.906, 12.088], [3.804, 6.419, 7.327], [4.608, 0.813, 8.961], [5.857, 3.917, 11.323], [7.227, 0.424, 9.519], [8.884, 2.026, 5.997], [8.414, 7.812, 8.864], [9.402, 3.874, 7.906], [4.685, 5.792, 8.518], [0.396, 0.261, 5.872], [1.976, 3.619, 10.485], [4.382, 3.655, 11.966], [2.661, 4.949, 5.437], [9.754, 5.168, 8.811], [0.123, 4.007, 5.639], [2.11, 4.141, 13.161], [7.046, 5.291, 16.281], [5.814, 5.505, 10.908], [7.469, 7.414, 10.171], [7.172, 8.71, 6.32], [8.76, 4.664, 11.91], [6.002, 2.694, 10.23], [8.358, 9.813, 5.951], [4.127, 9.036, 5.826], [3.829, 6.07, 5.744], [2.122, 2.226, 5.444], [5.931, 7.1, 10.558], [5.817, 1.09, 9.997], [5.762, 9.239, 5.654], [9.372, 8.997, 9.327], [6.046, 1.285, 17.776], [7.474, 3.01, 18.37], [9.303, 4.053, 18.265], [3.9, 9.318, 22.318], [0.398, 5.437, 23.798], [2.147, 1.482, 23.421], [3.818, 8.356, 18.273], [7.395, 4.074, 22.328], [5.779, 5.525, 19.698], [2.148, 6.734, 23.426], [9.138, 5.485, 21.846], [7.4, 7.882, 23.853], [9.136, 0.234, 21.835], [0.398, 7.88, 23.849], [3.844, 9.601, 20.064], [0.398, 4.071, 22.323], [7.387, 9.519, 20.168], [2.169, 1.74, 17.959], [8.941, 1.57, 17.767], [5.651, 8.204, 22.037], [3.647, 6.677, 13.615], [2.147, 5.484, 21.843], [9.38, 6.96, 17.901], [0.444, 8.26, 18.679], [7.395, 2.629, 23.851], [7.397, 9.32, 22.318], [9.144, 2.958, 22.034], [9.234, 5.511, 19.705], [9.147, 8.204, 22.034], [0.397, 9.319, 22.32], [7.392, 0.187, 23.792], [1.93, 4.254, 18.18], [7.505, 8.162, 18.459], [0.315, 1.601, 19.634], [9.143, 1.484, 23.42], [5.646, 2.958, 22.037], [2.122, 0.545, 19.657], [5.649, 5.486, 21.844], [3.804, 10.206, 16.539], [0.839, 5.947, 15.029], [0.372, 2.753, 17.584], [7.372, 1.562, 19.904], [3.899, 0.184, 23.791], [2.149, 2.955, 22.032], [0.398, 2.628, 23.844], [9.137, 0.527, 19.792], [5.645, 0.235, 21.833], [3.898, 7.879, 23.848], [7.519, 4.276, 20.135], [2.148, 8.205, 22.034], [4.438, 6.915, 19.443], [5.649, 6.733, 23.431], [7.877, 9.468, 16.107], [3.642, 3.156, 18.403], [5.646, 1.48, 23.421], [0.28, 6.841, 20.076], [3.754, 4.44, 20.157], [0.39, 0.187, 23.791], [5.694, 0.275, 19.679], [6.046, 0.892, 14.771], [1.992, 5.568, 19.747], [0.466, 9.624, 20.212], [0.401, 4.38, 20.279], [2.408, 0.705, 14.565], [7.394, 5.438, 23.808], [9.146, 6.735, 23.43], [3.894, 2.627, 23.85], [3.898, 4.071, 22.325], [2.145, 0.232, 21.838], [0.356, 8.508, 16.572], [3.898, 5.437, 23.8], [2.121, 7.11, 18.389], [9.493, 7.848, 14.304], [0.704, 7.002, 12.446], [0.389, 3.321, 15.758], [4.988, 1.161, 16.232], [2.039, 8.609, 14.763], [4.968, 7.196, 14.792], [3.996, 1.6, 19.694], [5.752, 9.164, 18.284], [7.213, 9.972, 14.422], [7.504, 6.83, 19.91], [0.583, 4.058, 14.132], [1.879, 9.978, 15.969], [9.176, 0.022, 16.715], [9.958, 6.932, 15.85], [2.023, 9.62, 18.104], [6.692, 6.261, 17.586], [5.989, 5.662, 15.091], [5.566, 3.897, 18.535], [4.216, 7.559, 16.422], [9.164, 9.507, 18.389], [0.341, 0.597, 16.298], [1.897, 7.036, 13.77], [7.136, 3.721, 16.511], [6.059, 8.556, 14.197]]}, "structure_after_r2SCAN": {"cell_angstrom": [10.5, 10.5, 29.0], "elements": "O O Si O O O O Si O O O Si O O O Si O Si Si O O O O O O O Si O Si Si O O O Si O O Si O Si O Si O O O O Si O O Si O Si O O O O Si O O Si O O Si Si O O Si Si O Si Si O O O Hf O Hf O Hf Hf Hf Hf Hf O O O O O Hf O O O O O O O Hf O Hf O Hf O Hf O O Hf O Hf O Hf O O O Hf O O O O Hf O O O O O Hf O Hf Hf O O O Hf O Hf O O O O Hf O Hf O O O O O O O Ta O Ta O O Ga O Ga Ta Ga Ta O O O O O O O Ga O O", "tags": "011101100111100111110100110110010101000001100110000011000111101100001101111222121222221211121211222122211122121111222122121211211211111122222121111111111111111111111111", "positions_angstrom": [[8.967, 6.445, 8.19], [0.708, 0.001, 12.796], [2.803, 3.299, 11.891], [4.971, 7.148, 9.306], [9.405, 0.626, 8.076], [8.71, 6.14, 12.379], [9.235, 4.734, 10.304], [9.169, 3.607, 6.321], [5.308, 5.463, 5.362], [4.358, 2.433, 16.282], [9.553, 8.639, 11.83], [9.825, 7.276, 12.61], [5.212, 8.189, 11.499], [7.286, 8.563, 7.954], [1.901, 3.538, 7.603], [2.271, 0.358, 12.966], [9.469, 0.541, 10.875], [2.078, 4.345, 9.026], [8.838, 0.045, 9.46], [3.256, 9.507, 9.894], [4.008, 9.13, 7.443], [3.671, 4.742, 9.174], [6.119, 5.39, 7.795], [0.86, 5.498, 8.863], [5.293, 0.259, 11.278], [8.657, -0.049, 13.448], [3.455, 10.267, 8.438], [9.807, 3.792, 12.843], [4.248, 9.496, 11.221], [6.698, 5.622, 6.243], [3.082, 10.198, 5.281], [2.627, 1.706, 12.178], [2.336, 0.606, 7.614], [9.709, 10.2, 12.256], [7.866, 4.524, 5.896], [8.568, 5.562, 15.547], [9.377, 0.523, 6.449], [7.292, 7.122, 5.887], [1.704, 3.716, 6.0], [3.676, 7.601, 5.147], [1.979, 0.696, 6.02], [3.222, 9.643, 12.461], [7.325, 3.861, 12.067], [3.804, 6.419, 7.327], [4.608, 0.813, 8.961], [5.887, 3.895, 11.293], [7.25, 0.414, 9.525], [8.884, 2.026, 5.997], [8.414, 7.812, 8.864], [9.402, 3.874, 7.906], [4.685, 5.792, 8.518], [0.396, 0.261, 5.872], [1.999, 3.553, 10.458], [4.413, 3.618, 11.933], [2.661, 4.949, 5.437], [9.754, 5.168, 8.811], [0.123, 4.007, 5.639], [2.136, 4.132, 13.105], [7.183, 4.941, 16.16], [5.843, 5.492, 10.921], [7.497, 7.41, 10.182], [7.172, 8.71, 6.32], [8.794, 4.577, 11.882], [6.024, 2.688, 10.186], [8.358, 9.813, 5.951], [4.127, 9.036, 5.826], [3.829, 6.07, 5.744], [2.122, 2.226, 5.444], [5.96, 7.084, 10.557], [5.834, 1.083, 9.977], [5.762, 9.239, 5.654], [9.387, 8.99, 9.294], [6.228, 0.882, 17.645], [7.681, 2.64, 18.237], [9.516, 3.668, 18.155], [4.121, 8.936, 22.195], [0.619, 5.055, 23.675], [2.368, 1.099, 23.298], [4.007, 7.952, 18.19], [7.616, 3.692, 22.205], [5.987, 5.149, 19.565], [2.369, 6.352, 23.303], [9.359, 5.102, 21.723], [7.621, 7.5, 23.73], [9.357, -0.149, 21.712], [0.619, 7.498, 23.726], [4.043, 9.207, 19.956], [0.618, 3.689, 22.2], [7.602, 9.149, 20.053], [2.395, 1.349, 17.827], [9.117, 1.191, 17.654], [5.872, 7.822, 21.914], [3.794, 6.417, 13.489], [2.368, 5.101, 21.72], [9.552, 6.623, 17.781], [0.646, 7.893, 18.572], [7.616, 2.247, 23.728], [7.618, 8.938, 22.195], [9.365, 2.576, 21.911], [9.449, 5.123, 19.587], [9.368, 7.822, 21.911], [0.618, 8.937, 22.196], [7.613, -0.195, 23.669], [2.154, 3.871, 18.06], [7.705, 7.808, 18.365], [0.528, 1.217, 19.496], [9.364, 1.101, 23.297], [5.867, 2.575, 21.914], [2.334, 0.168, 19.545], [5.87, 5.104, 21.721], [4.001, 9.844, 16.443], [0.898, 5.722, 14.966], [0.572, 2.354, 17.437], [7.562, 1.191, 19.788], [4.12, -0.198, 23.668], [2.37, 2.572, 21.908], [0.619, 2.245, 23.72], [9.332, 0.177, 19.688], [5.866, -0.148, 21.71], [4.119, 7.496, 23.725], [7.727, 3.901, 20.01], [2.369, 7.822, 21.911], [4.55, 6.478, 19.363], [5.87, 6.351, 23.308], [8.089, 9.031, 16.074], [3.855, 2.771, 18.275], [5.866, 1.098, 23.298], [0.483, 6.46, 19.945], [3.962, 4.024, 20.039], [0.61, -0.196, 23.668], [5.894, -0.099, 19.557], [6.216, 0.47, 14.652], [2.227, 5.189, 19.61], [0.699, 9.243, 20.101], [0.626, 4.003, 20.156], [2.571, 0.5, 14.575], [7.615, 5.055, 23.685], [9.367, 6.352, 23.307], [4.115, 2.244, 23.727], [4.119, 3.688, 22.202], [2.366, -0.151, 21.715], [0.479, 8.27, 16.476], [4.118, 5.054, 23.677], [2.297, 6.733, 18.243], [9.642, 7.714, 14.199], [0.837, 6.783, 12.366], [0.542, 3.028, 15.648], [5.163, 0.801, 16.1], [2.221, 8.314, 14.688], [5.128, 6.821, 14.694], [4.207, 1.204, 19.576], [5.938, 8.757, 18.2], [7.404, 9.56, 14.389], [7.697, 6.452, 19.796], [0.616, 3.878, 14.074], [2.075, 9.677, 15.899], [9.402, -0.382, 16.637], [10.017, 6.73, 15.731], [2.235, 9.241, 17.999], [6.84, 5.866, 17.5], [6.056, 5.232, 15.01], [5.781, 3.509, 18.42], [4.412, 7.193, 16.332], [9.368, 9.151, 18.322], [0.531, 0.318, 16.263], [2.037, 6.717, 13.684], [7.374, 3.377, 16.384], [6.317, 8.11, 14.135]]}, "run_times": ["melt and quench of 2 cells with the learned potential PET-MAD, 64 runs (168 atoms): 1,980 to 5,431 s each on 4 vCPUs (AMD EPYC, Intel Xeon).", "r²SCAN relaxation, 128 runs (168 atoms): 87 to 1,129 s each on 16 vCPUs (AMD EPYC, Intel Xeon).", "HSE06 single point, 4 runs (168 atoms): 411 to 964 s each on 16 vCPUs (AMD EPYC, Intel Xeon)."]}